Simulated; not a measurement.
{"formula": "LuGe2", "space_group": "Cmcm", "property": "Bader charges", "method": {"name": "r²SCAN, with Bader's analysis of the density", "program": "our DFT code", "known_error": "In our tests on over 100 crystals, our DFT code's and VASP's mean charges of an element differed by 0.01 e in the median, and by about 0.3 e at most, in perchlorates, where our DFT code's match a calculation with all the electrons."}, "notes": ["Sites are numbered by element in the order of the structure's list, and are given only where an element's atoms differ by 0.05 e or more.", "A Bader charge is not an oxidation state: in a salt it's usually smaller, and in an alloy it also counts how the atoms share the space.", "Our own script averages the atoms' charges, and gives any maximum of the density on a bond between two like atoms of a non-metal or metalloid to those atoms.", "Electrons between the atoms, as in an electride, count as an atom's unless the density has a maximum there."], "structure": {"cell": {"a": 3.946, "b": 15.798, "c": 3.842}, "sites": [["Lu", "4c", 0, 0.1048, 0.25], ["Ge", "4c", 0, 0.4479, 0.25], ["Ge", "4c", 0, 0.7468, 0.25]], "relaxed_in": "r²SCAN", "starting_structure": "a calculated one from the Materials Project"}, "values": {"mean_charges_e": {"Lu": 1.58, "Ge": -0.79}, "charges_of_unlike_sites_e": {"Ge1": -0.97, "Ge2": -0.61}, "mean_basin_volumes_Å3": {"Lu": 14.8, "Ge": 22.5}}, "ground_state": {"method": "r²SCAN", "program": "our DFT code", "energy_above_hull_meV_per_atom": 8, "magnetic_order": "none"}, "run_times": {"this_property": ["Our DFT code, r²SCAN single point with Bader charges (6 atoms, 800 k-points): 29 s on 4 vCPUs (AMD EPYC)."]}}